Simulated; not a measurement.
{"formula": "Ca2Au5Al2", "space_group": "P4/mmm", "property": "relaxed structure and formation energy", "method": {"name": "r²SCAN", "program": "dft", "known_error": "On alloys and other crystals with few anions or none in our tests, it missed measured formation enthalpies by 0.05 eV per atom and volumes by 1.5% on average. Its competing phases and elements may have used any of our builds. Put on one zero, their energies agreed within 0.13 meV per atom in nine of ten, but about one magnetic run in fifty ended in another state."}, "notes": ["A learned potential took the relaxation's first steps, and DFT finished it. No distortion of lower symmetry was looked for, except any that an order of spins or orbitals brings, so the crystal may be unstable against one.", "The values with spin–orbit coupling rest on a further run, with no atom moved. All the others leave it out.", "The hull is built from a list of measured and predicted phases of these elements, in the same method. Most of those were relaxed by a learned potential and then loosely by DFT, which in a few left the potential's cell as it was.", "In our tests the cohesive energies of 22 transition metals missed by 0.4 eV per atom on average, and a compound carries its elements' errors in proportion.", "The states at the Fermi level are averaged over about 0.1 eV.", "A label such as Ca1 counts that element's sites, in the structure's order.", "The formation energy is relative to fcc Ca, fcc Au and fcc Al.", "Our list of phases has no other structure of this formula, so none was compared."], "values": {"formation_energy_eV_per_atom": -0.625, "energy_above_hull_meV_per_atom": 86, "cohesive_energy_eV_per_atom": 3.79, "band_gap_eV": 0.0, "states_at_fermi_level_per_eV_per_atom": 0.33, "unenhanced_sommerfeld_coefficient_mJ_per_K2_per_mol_of_atoms": 0.78, "density_g_per_cm3": 10.16, "volume_Å3_per_atom": 20.31, "magnetic_order": "none", "formation_energy_with_spin_orbit_eV_per_atom": -0.633, "band_gap_with_spin_orbit_eV": 0.0, "states_at_fermi_level_with_spin_orbit_per_eV_per_atom": 0.33, "dimensions_of_bonding": 3, "is_polar": false, "nearest_neighbours_Å": {"Au–Al": 2.52, "Ca–Au": 3.02}, "neighbours": {"Ca1": "12 Au (8 at 3.02 and 4 at 3.25 Å) [cuboctahedron]", "Ca2": "8 Au at 3.30 Å and 8 Al at 3.51 Å", "Au1": "2 Al at 3.00 Å, 8 Au at 3.02 Å and 4 Ca at 3.25 Å", "Au2": "2 Al at 2.52 Å (131° apart), 4 Ca (2 at 3.02 and 2 at 3.30 Å) and 6 Au (2 at 3.02 and 4 at 3.25 Å)", "Al": "5 Au (4 at 2.52 and 1 at 3.00 Å), 1 Al at 2.64 Å and 4 Ca at 3.51 Å"}, "lowest_mixture_of_other_formulas": [{"formula": "Ca2Au6Al3", "space_group": "R-3c", "share_of_atoms": 0.611, "formation_energy_eV_per_atom": -0.683, "structure_is_from": "OQMD"}, {"formula": "CaAu2Al", "space_group": "Pnma", "share_of_atoms": 0.222, "formation_energy_eV_per_atom": -0.745, "structure_is_from": "our own calculations"}, {"formula": "CaAu2", "space_group": "Imma", "share_of_atoms": 0.167, "formation_energy_eV_per_atom": -0.763, "structure_is_from": "the Materials Project"}], "energy_above_that_mixture_meV_per_atom": 86}, "structure": {"cell": {"a": 4.599, "c": 8.646}, "sites": [["Ca", "1a", 0, 0, 0], ["Ca", "1b", 0, 0, 0.5], ["Au", "1c", 0.5, 0.5, 0], ["Au", "4i", 0, 0.5, 0.227], ["Al", "2h", 0.5, 0.5, 0.3473]], "relaxed_in": "r²SCAN", "before_relaxation": {"source": "a calculated one from the Alexandria database", "space_group": "P4/mmm", "cell": {"a": 4.634, "c": 8.714}, "sites": [["Ca", "1a", 0, 0, 0], ["Ca", "1b", 0, 0, 0.5], ["Au", "1c", 0.5, 0.5, 0], ["Au", "4i", 0, 0.5, 0.228], ["Al", "2h", 0.5, 0.5, 0.3492]]}}, "notes_on_the_results": {"notes": ["No lower state came from starting with parallel spins."]}, "run_times": {"relaxation_and_ground_state": ["The learned potential PET-MAD, first guess at the structure, which DFT may not use (9 atoms): 12 s on 4 vCPUs (Intel Xeon).", "r²SCAN single point, 5 runs (9 atoms): from 6 s (75 k-points, spin-polarised) to 18 s (192 k-points, spin-polarised, light settings) on 4 vCPUs, summing to 56 s.", "r²SCAN relaxation (9 atoms, 192 k-points, 6 steps): 14 s on 4 vCPUs (AMD EPYC).", "r²SCAN relaxation (9 atoms, 486 k-points, 5 steps): 14 s on 16 vCPUs (Intel Xeon).", "r²SCAN single point with band energies (9 atoms, 294 k-points, bands at 126 k-points): 16 s on 16 vCPUs (Intel Xeon).", "r²SCAN single point with density of states (9 atoms, 128 k-points, 1,024-point k-mesh for the density of states): 16 s on 4 vCPUs (AMD EPYC).", "r²SCAN+SOC single point with density of states (9 atoms, 128 k-points, 1,024-point k-mesh for the density of states): 25 s on 16 vCPUs (Intel Xeon).", "Together these used 21 vCPU-minutes."]}}